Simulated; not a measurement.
{"formula": "PbGe3Se4", "space_group": "Pm", "property": "orbital make-up of the electronic states", "method": {"name": "r²SCAN+rVV10, with Löwdin's projections of the states", "program": "our DFT code", "known_error": "In our tests on 61 crystals, our DFT code and VASP agreed within 0.05 eV on a centre and 1 point on a share nine times in ten, but another choice of orbitals often changes a share by 10 to 60% of itself, and typically moves a centre by 0.1 eV, or by 0.3 for an early metal's d and 0.7 for a metal's p."}, "notes": ["Our DFT code projects the states on free atoms' orbitals, made orthogonal by Löwdin's method, and our own script averages over energy, so counts and shares are approximate.", "A shell's centre is the mean energy of the middle 80% of its filled states, over all its element's atoms, and its marks are the means around their 10% and 90% points. Its count includes its share of the bonds, so a formally empty shell has one too.", "Energies are from the valence-band top, and states are counted down to −17 eV. A shell may have gaps between its marks, so its centre is a mean and needn't be a level. Weight in a distant band can pull a mark far out, and the centre too.", "The shares of the highest filled and the lowest empty state are means over any states that are degenerate with them. Those within 0.3 eV can differ, since a flatter band nearby can outweigh that state.", "The rest of the states lies in shells that aren't named, such as most elements' outer s, or in no orbital, as between the atoms.", "These states are calculated without spin–orbit coupling, which would split Pb 6p and Se 4p.", "The remaining notes are on the crystal's structure and ground state.", "Without spin–orbit coupling, the gap in r²SCAN+rVV10 of a compound of Pb, Bi or Po can be far wider than the real one, as it is in PbTe and Bi₂Te₃.", "With spin–orbit coupling a gap in r²SCAN+rVV10 is usually too narrow, so it needn't be nearer the real one than the gap without."], "values": {"filled_shells": {"Pb 6s": {"electrons_per_atom": 1.9, "centre_eV": -7.49, "lower_mark_eV": -10.0, "upper_mark_eV": -1.9}, "Pb 6p": {"electrons_per_atom": 1.7, "centre_eV": null, "lower_mark_eV": null, "upper_mark_eV": -1.3}, "Ge 4s": {"electrons_per_atom": 1.8, "centre_eV": -7.02, "lower_mark_eV": -11.1, "upper_mark_eV": -1.2}, "Ge 4p": {"electrons_per_atom": 2.0, "centre_eV": null, "lower_mark_eV": null, "upper_mark_eV": -1.2}, "Se 4p": {"electrons_per_atom": 4.4, "centre_eV": -2.91, "lower_mark_eV": -6.8, "upper_mark_eV": -0.9}}, "shares_within_0.3_eV_of_the_valence_band_top_percent": {"Se 4p": 64, "Ge 4s": 17, "Ge 4p": 12, "Pb 6p": 3, "Pb 6s": 2, "the rest": 2}, "shares_within_0.3_eV_of_the_conduction_band_bottom_percent": {"Ge 4p": 35, "Pb 6p": 27, "Se 4p": 16, "Ge 4s": 7, "Pb 6s": 1, "the rest": 14}, "shares_of_the_highest_filled_state_percent": {"Se 4p": 66, "Ge 4s": 18, "Ge 4p": 8, "Pb 6s": 3, "Pb 6p": 2, "the rest": 2}, "shares_of_the_lowest_empty_state_percent": {"Pb 6p": 35, "Ge 4p": 25, "Se 4p": 16, "Ge 4s": 6, "the rest": 18}}, "structure": {"cell": {"a": 4.533, "b": 3.914, "c": 11.169, "beta": 90.09}, "sites": [["Pb", "1a", 0, 0, 0], ["Ge", "1a", 0.272, 0, 0.5054], ["Ge", "1b", 0.5339, 0.5, 0.269], ["Ge", "1b", 0.7801, 0.5, 0.7544], ["Se", "1a", 0.4147, 0, 0.7345], ["Se", "1a", 0.9054, 0, 0.2564], ["Se", "1b", 0.4469, 0.5, 0.0454], ["Se", "1b", 0.906, 0.5, 0.5361]], "relaxed_in": "r²SCAN+rVV10", "starting_structure": "a calculated one from the Materials Project"}, "ground_state": {"method": "r²SCAN+rVV10", "program": "our DFT code", "energy_above_hull_meV_per_atom": 45, "magnetic_order": "none"}, "notes_on_the_results": {"notes": ["Part of Pb 6p lies far down, among the s bands, which pull its lower mark down to −12.6 eV, and can pull its centre too, which comes out at −4.05 eV, so neither is given as a value.", "Part of Ge 4p lies far down, among the s bands, which pull its lower mark down to −12.0 eV, and can pull its centre too, which comes out at −3.88 eV, so neither is given as a value."]}, "run_times": {"this_property": ["Our DFT code, r²SCAN+rVV10 single point with density of states (8 atoms, 168 k-points, 840-point k-mesh for the density of states): 67 s on 16 vCPUs (Intel Xeon)."]}}